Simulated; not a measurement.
{"formula": "Ca2Pt3As", "space_group": "R-3m", "property": "relaxed structure and formation energy", "method": {"name": "r²SCAN", "program": "our DFT code", "known_error": "On alloys and other crystals with few anions or none in our tests, it missed measured formation enthalpies by 0.05 eV per atom and volumes by 1.5% on average. Its competing phases and elements may have used any of our builds. Put on one zero, their energies agreed within 0.13 meV per atom in nine of ten, but about one magnetic run in fifty ended in another state."}, "notes": ["A learned potential took the relaxation's first steps, and DFT finished it. No distortion of lower symmetry was looked for, except any that an order of spins or orbitals brings, so the crystal may be unstable against one.", "The values with spin–orbit coupling rest on a further run, with no atom moved. All the others leave it out. In our tests on six compounds, our DFT code and VASP differed by 0.01 eV per atom on average in the coupling's effect on the formation energy.", "The hull is built from a list of measured and predicted phases of these elements, in the same method. Most of those were relaxed by a learned potential and then loosely by DFT, which in a few left the potential's cell as it was.", "In our tests the cohesive energies of 22 transition metals missed by 0.4 eV per atom on average, and a compound carries its elements' errors in proportion.", "The states at the Fermi level are averaged over about 0.1 eV.", "The formation energy is relative to fcc Ca, fcc Pt and black As (not its usual form).", "Our list of phases has no other structure of this formula, so none was compared."], "values": {"formation_energy_eV_per_atom": -0.973, "energy_above_hull_meV_per_atom": 116, "cohesive_energy_eV_per_atom": 4.99, "band_gap_eV": 0.0, "states_at_fermi_level_per_eV_per_atom": 0.36, "unenhanced_sommerfeld_coefficient_mJ_per_K2_per_mol_of_atoms": 0.85, "density_g_per_cm3": 11.02, "volume_Å3_per_atom": 18.6, "magnetic_order": "none", "formation_energy_with_spin_orbit_eV_per_atom": -0.945, "band_gap_with_spin_orbit_eV": 0.0, "states_at_fermi_level_with_spin_orbit_per_eV_per_atom": 0.37, "dimensions_of_bonding": 3, "is_polar": false, "nearest_neighbours_Å": {"Pt–As": 2.64, "Ca–Pt": 3.07}, "neighbours": {"Ca": "9 Pt (3 at 3.07 and 6 at 3.19 Å), 4 Ca (1 at 3.13 and 3 at 3.37 Å) and 3 As at 3.25 Å", "Pt": "2 As at 2.64 Å, 4 Pt at 2.77 Å and 6 Ca (2 at 3.07 and 4 at 3.19 Å)", "As": "6 Pt at 2.64 Å and 6 Ca at 3.25 Å [AsPt₆Ca₆ icosahedron]"}, "lowest_mixture_of_other_formulas": [{"formula": "CaPt2", "space_group": "Fd-3m", "share_of_atoms": 0.5, "formation_energy_eV_per_atom": -1.024, "structure_is_from": "the Materials Project"}, {"formula": "CaPtAs", "space_group": "I4_1md", "share_of_atoms": 0.5, "formation_energy_eV_per_atom": -1.153, "structure_is_from": "Alexandria"}], "energy_above_that_mixture_meV_per_atom": 116}, "structure": {"cell": {"a": 5.547, "c": 12.56}, "sites": [["Ca", "6c", 0, 0, 0.3753], ["Pt", "9d", 0.5, 0, 0.5], ["As", "3a", 0, 0, 0]], "relaxed_in": "r²SCAN", "before_relaxation": {"source": "a calculated one from the Alexandria database", "space_group": "R-3m", "cell": {"a": 5.589, "c": 12.677}, "sites": [["Ca", "6c", 0, 0, 0.3756], ["Pt", "9d", 0.5, 0, 0.5], ["As", "3a", 0, 0, 0]]}}, "notes_on_the_results": {"notes": ["Through its 3 As, Ca shares edges with 3 Ca, and corners with 9 Ca (Ca–As–Ca 117 to 180°). That count leaves out Pt.", "No lower state came from starting with parallel spins."]}, "run_times": {"relaxation_and_ground_state": ["The learned potential PET-MAD, first guess at the structure, which DFT may not use (6 atoms): 9 s on 4 vCPUs (AMD EPYC).", "Our DFT code, r²SCAN single point, 5 runs (6 atoms): from 4 s (7×7×7 k-mesh, light settings) to 20 s (7×7×7 k-mesh, spin-polarised, light settings) on 4 vCPUs, summing to 56 s.", "Our DFT code, r²SCAN relaxation (6 atoms, 7×7×7 k-mesh, 5 steps): 14 s on 4 vCPUs (Intel Xeon).", "Our DFT code, r²SCAN relaxation (6 atoms, 1,024 k-points, 5 steps): 8 s on 16 vCPUs (Intel Xeon).", "Our DFT code, r²SCAN single point with band energies (6 atoms, 500 k-points, bands at 247 k-points): 48 s on 4 vCPUs (Intel Xeon).", "Our DFT code, r²SCAN single point with density of states (6 atoms, 243 k-points, 1,944-point k-mesh for the density of states): 16 s on 4 vCPUs (Intel Xeon).", "Our DFT code, r²SCAN+SOC single point with density of states (6 atoms, 243 k-points, 1,944-point k-mesh for the density of states): 26 s on 16 vCPUs (Intel Xeon).", "Together these used 19 vCPU-minutes."]}}